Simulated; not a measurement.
{"formula": "FeSe2", "space_group": "Pnnm", "property": "sound speeds, the Debye temperature, and rough estimates of the thermal conductivity", "method": {"name": "Christoffel's equation for sound, starting from the crystal as relaxed in PBE", "program": "dft", "run_in": "PBE", "by_quantity": ["Debye temperature, longitudinal speed of sound, transverse speed of sound: PBE, from the elastic constants"], "in_general": "The elastic constants, from strained cells in the ground state's own method, give the speeds and the Debye temperature. Cahill's model gives the conductivity of a glass, and Slack's formula a rough one for the crystal, with no scattering calculated and the anharmonicity guessed from Poisson's ratio. In our test on 51 measured crystals, with r²SCAN's elastic constants, Slack's was typically off by a factor of 2.6, either way. The ground state's own program gives the stresses. Our own scripts fit the elastic constants to them, and apply the published formulas."}, "values": {"longitudinal_sound_speed_of_a_polycrystal_in_km/s": 5.85, "shear_sound_speed_of_a_polycrystal_in_km/s": 3.61, "Debye_mean_of_the_sound_speeds_in_km/s": 3.96, "highest_sound_speed_in_any_direction_in_km/s": 6.37, "lowest_sound_speed_in_any_direction_in_km/s": 3.14, "acoustic_impedance_of_a_polycrystal_in_MRayl": 41.6, "Debye_temperature_from_the_elastic_constants_in_K": 462, "least_lattice_thermal_conductivity_at_300_K_by_Cahill's_model_in_W/(m_K)": 0.98, "lattice_thermal_conductivity_at_300_K_by_Slack's_formula_in_W/(m_K)": 38.1}, "structure": {"cell": {"a": 4.803, "b": 5.777, "c": 3.6}, "sites": [["Fe", "2a", 0, 0, 0], ["Se", "4g", 0.2182, 0.3674, 0]], "relaxed_in": "PBE", "starting_structure": "a measured one from the Crystallography Open Database"}, "notes_on_the_results": {"notes": ["Sound, from the elastic constants by the DFT code's PBE: in a polycrystal 5.85 km/s lengthwise and 3.61 in shear, from a bulk modulus of 119 GPa, a shear modulus of 92.7 GPa and a density of 7.11 g/cm³. Its acoustic impedance is 41.6 MRayl.", "The three waves' speeds in km/s are 5.54, 3.97 and 3.81 along a; 6.37, 3.97 and 3.14 along b; 5.72, 3.81 and 3.14 along c. Over all directions they range from 3.14 to 6.37.", "Debye temperature: 462 K, from a mean speed of 3.96 km/s, which is over the single crystal's directions and weights the slowest waves most.", "Cahill's model gives 0.98 W/(m K) at 300 K for the conductivity that its lattice would have as a glass, which is roughly the least that it could have.", "Slack's formula gives 38 W/(m K) at 300 K, for 6 atoms in the primitive cell and a Grüneisen parameter of 1.25, which is only guessed from Poisson's ratio, 0.19. No scattering of phonons was calculated."]}, "run_times": {"this_calculation": ["PBE relaxation in a fixed cell for the elastic constants, 6 runs (6 atoms, 3,192 k-points): from 31 s to 93 s (both of those: 3 steps) on 16 vCPUs, summing to 5.0 min."]}}